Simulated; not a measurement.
{"formula": "Y2RhIrSi4", "space_group": "Amm2", "property": "relaxed structure and formation energy", "method": {"name": "r²SCAN", "program": "dft", "known_error": "On alloys and other crystals with few anions or none in our tests, it missed measured formation enthalpies by 0.05 eV per atom and volumes by 1.5% on average. Its competing phases and elements may have used any of our builds. Put on one zero, their energies agreed within 0.13 meV per atom in nine of ten, but about one magnetic run in fifty ended in another state."}, "notes": ["A learned potential took the relaxation's first steps, and DFT finished it. No distortion of lower symmetry was looked for, except any that an order of spins or orbitals brings, so the crystal may be unstable against one.", "The values with spin–orbit coupling rest on a further run, with no atom moved. All the others leave it out.", "The hull is built from a list of measured and predicted phases of these elements, in the same method. Most of those were relaxed by a learned potential and then loosely by DFT, which in a few left the potential's cell as it was.", "In our tests the cohesive energies of 22 transition metals missed by 0.4 eV per atom on average, and a compound carries its elements' errors in proportion.", "The states at the Fermi level are averaged over about 0.1 eV.", "A label such as Y1 counts that element's sites, in the structure's order.", "The formation energy is relative to hcp Y (ferromagnetic in r²SCAN, unlike the real metal; the moments lower that metal by about 40 meV per Y atom), fcc Rh, fcc Ir and diamond Si.", "Our list of phases has no other structure of this formula, so none was compared."], "structure": {"cell": {"a": 4.145, "b": 4.119, "c": 16.663}, "sites": [["Y", "2a", 0, 0, 0], ["Y", "2b", 0.5, 0, 0.2102], ["Rh", "2a", 0, 0, 0.7816], ["Ir", "2b", 0.5, 0, 0.428], ["Si", "2a", 0, 0, 0.3553], ["Si", "2a", 0, 0, 0.6422], ["Si", "2b", 0.5, 0, 0.5674], ["Si", "2b", 0.5, 0, 0.8536]], "relaxed_in": "r²SCAN", "before_relaxation": {"source": "a calculated one from the Open Quantum Materials Database", "space_group": "Amm2", "cell": {"a": 4.196, "b": 4.12, "c": 16.673}, "sites": [["Y", "2a", 0, 0, 0], ["Y", "2b", 0.5, 0, 0.2083], ["Rh", "2a", 0, 0, 0.7805], ["Ir", "2b", 0.5, 0, 0.4269], ["Si", "2a", 0, 0, 0.3547], ["Si", "2a", 0, 0, 0.64], ["Si", "2b", 0.5, 0, 0.5675], ["Si", "2b", 0.5, 0, 0.8522]]}}, "values": {"formation_energy_eV_per_atom": -0.995, "energy_above_hull_meV_per_atom": 31, "cohesive_energy_eV_per_atom": 5.93, "band_gap_eV": 0.0, "states_at_fermi_level_per_eV_per_atom": 0.4, "unenhanced_sommerfeld_coefficient_mJ_per_K2_per_mol_of_atoms": 0.95, "density_g_per_cm3": 6.83, "volume_Å3_per_atom": 17.78, "magnetic_order": "none", "formation_energy_with_spin_orbit_eV_per_atom": -0.992, "band_gap_with_spin_orbit_eV": 0.0, "states_at_fermi_level_with_spin_orbit_per_eV_per_atom": 0.4, "dimensions_of_bonding": 3, "is_polar": true, "nearest_neighbours_Å": {"Ir–Si": 2.32, "Rh–Si": 2.32, "Y–Si": 3.13}, "neighbours": {"Y1": "10 Si at 3.13 to 3.20 Å and 4 Ir at 3.16 Å", "Y2": "10 Si (4 at 3.13, 4 at 3.15 and 2 at 3.18 Å) and 4 Rh at 3.15 Å", "Rh": "5 Si (1 at 2.32, 2 at 2.39 and 2 at 2.40 Å) and 4 Y at 3.15 Å", "Ir": "5 Si (1 at 2.32 and 4 at 2.40 Å) and 4 Y at 3.16 Å", "Si1 and Si4": "2 Rh at 2.39 to 2.40 Å, 2 Ir at 2.40 Å, 4 Si at 2.92 Å and 4 Y at 3.15 to 3.20 Å", "Si2": "1 Rh at 2.32 Å, 2 Si at 2.42 Å and 6 Y (4 at 3.13 and 2 at 3.14 Å)", "Si3": "1 Ir at 2.32 Å, 2 Si at 2.42 Å and 6 Y (4 at 3.13 and 2 at 3.15 Å)"}, "shortest_distances_of_other_pairs_Å": {"Rh–Ir": 3.81}, "lowest_mixture_of_other_formulas": [{"formula": "Y2Ir3Si5", "space_group": "Ibam", "share_of_atoms": 0.417, "formation_energy_eV_per_atom": -1.048, "structure_is_from": "the Materials Project"}, {"formula": "Y2RhSi3", "space_group": "P6_3/mmc", "share_of_atoms": 0.375, "formation_energy_eV_per_atom": -1.002, "structure_is_from": "the Materials Project"}, {"formula": "Y2Rh3Si5", "space_group": "C2/c", "share_of_atoms": 0.208, "formation_energy_eV_per_atom": -1.026, "structure_is_from": "the Materials Project"}], "energy_above_that_mixture_meV_per_atom": 31}, "notes_on_the_results": {"notes": ["No lower state came from starting with parallel or opposed spins."]}, "run_times": {"relaxation_and_ground_state": ["The learned potential PET-MAD, first guess at the structure, which DFT may not use (8 atoms): 11 s on 4 vCPUs (Intel Xeon).", "r²SCAN single point, 8 runs (8 atoms): from 12 s (64 k-points, spin-polarised) to 26 s (280 k-points, spin-polarised, light settings) on 4 vCPUs (AMD EPYC), summing to 2.4 min.", "r²SCAN single point, 4 runs (16 atoms, 144 k-points, spin-polarised, light settings): 17 to 32 s each on 16 vCPUs (AMD EPYC), summing to 86 s.", "r²SCAN relaxation, 2 runs (8 atoms, 5 steps): 13 s (270 k-points) and 13 s (576 k-points) on 16 vCPUs (AMD EPYC).", "r²SCAN single point with band energies (8 atoms, 320 k-points, bands at 281 k-points): 11 s on 16 vCPUs (AMD EPYC).", "r²SCAN single point with density of states (8 atoms, 189 k-points, 1,512-point k-mesh for the density of states): 12 s on 16 vCPUs (AMD EPYC).", "r²SCAN+SOC single point with density of states (8 atoms, 189 k-points, 1,512-point k-mesh for the density of states): 25 s on 16 vCPUs (AMD EPYC).", "Together these used 53 vCPU-minutes."]}}